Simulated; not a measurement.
{"formula": "Sc6NS5", "space_group": "C2/m", "property": "Bader charges", "method": {"name": "r²SCAN, with Bader's analysis of the density", "program": "our DFT code", "known_error": "In our tests on over 100 crystals, our DFT code's and VASP's mean charges of an element differed by 0.01 e in the median, and by about 0.3 e at most, in perchlorates, where our DFT code's match a calculation with all the electrons."}, "notes": ["Sites are numbered by element in the order of the structure's list, and are given only where an element's atoms differ by 0.05 e or more.", "A Bader charge is not an oxidation state: in a salt it's usually smaller, and in an alloy it also counts how the atoms share the space.", "Our own script averages the atoms' charges, and gives any maximum of the density on a bond between two like atoms of a non-metal or metalloid to those atoms.", "Electrons between the atoms, as in an electride, count as an atom's unless the density has a maximum there."], "values": {"mean_charges_e": {"Sc": 1.64, "N": -2.11, "S": -1.55}, "charges_of_unlike_sites_e": {"S1": -1.51, "S2": -1.61, "S3": -1.51}, "mean_basin_volumes_Å3": {"Sc": 10.5, "N": 16.3, "S": 24.2}}, "structure": {"cell": {"a": 6.263, "b": 10.847, "c": 6.259, "beta": 109.44}, "sites": [["Sc", "4i", 0.2235, 0, 0.7746], ["Sc", "8j", 0.2235, 0.149, 0.2233], ["N", "2a", 0, 0, 0], ["S", "2d", 0, 0.5, 0.5], ["S", "4g", 0, 0.3336, 0], ["S", "4h", 0, 0.1714, 0.5]], "relaxed_in": "r²SCAN", "starting_structure": "a calculated one from the Alexandria database"}, "ground_state": {"method": "r²SCAN", "program": "our DFT code", "energy_above_hull_meV_per_atom": 52, "magnetic_order": "none"}, "run_times": {"this_property": ["Our DFT code, r²SCAN single point with Bader charges (12 atoms, 8×8×8 k-mesh): 15 s on 16 vCPUs (AMD EPYC)."]}}